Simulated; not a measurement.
{"formula": "BaLaZn2Si2", "space_group": "P-3m1", "property": "plasma frequency and Fermi velocity", "method": {"name": "r²SCAN", "program": "The DFT code and BoltzTraP2 26.3.1", "known_error": "In our tests on 28 metals, its plasma frequencies missed the measured ones by 13% in the median and were mostly too high, most of all in the magnets Fe and FeSn, at 1.7 and 2.6 times the measured."}, "notes": ["BoltzTraP2 interpolated the bands from 449 irreducible k-points. The sums over the Fermi surface are at 300 K, without spin–orbit coupling. The plasma frequency is Drude's, unscreened. All electrons are taken to have one mean free path λ, which isn't calculated. Correlations that make electrons heavier are left out."], "values": {"plasma_frequency_eV": 2.44, "rms_fermi_velocity_1e5_m_per_s": 3.06, "resistivity_times_mean_free_path_1e-16_ohm_m2": 27.6, "lowest_plasma_frequency_eV": 1.14, "highest_plasma_frequency_eV": 2.88, "resistivity_times_mean_free_path_along_best_axis_1e-16_ohm_m2": 20.7, "resistivity_times_mean_free_path_along_worst_axis_1e-16_ohm_m2": 84.8}, "structure": {"cell": {"a": 4.27, "c": 9.36}, "sites": [["Ba", "1a", 0, 0, 0], ["La", "1b", 0, 0, 0.5], ["Zn", "2d", "1/3", "2/3", 0.2742], ["Si", "2d", "1/3", "2/3", 0.7282]], "relaxed_in": "r²SCAN", "starting_structure": "a calculated one from the Open Quantum Materials Database"}, "ground_state": {"method": "r²SCAN", "program": "dft", "energy_above_hull_meV_per_atom": 0, "magnetic_order": "none"}, "notes_on_the_results": {"notes": ["The plasma frequency is 2.88 eV in the ab plane and 1.14 along c, with a root mean square of 2.44. On their own k-mesh, these sums have 0.60 states per eV and atom at the Fermi level.", "The resistivity times λ is 20.7 × 10⁻¹⁶ Ω m² in the ab plane and 84.8 along c, with a harmonic mean of 27.6."]}, "run_times": {"this_property": ["r²SCAN single point with band energies, 2 runs (6 atoms, 405 k-points): 16 s (bands at 68 k-points) and 17 s (bands at 165 k-points) on 4 vCPUs (AMD EPYC).", "r²SCAN single point with band energies, 3 runs (6 atoms, 405 k-points): from 9 s (bands at 320 k-points) to 15 s (bands at 449 k-points) on 16 vCPUs (AMD EPYC), summing to 33 s.", "BoltzTraP2, band interpolation and Boltzmann transport, 3 runs (6 atoms, 4 bands): from 4 s (165 irreducible k-points) to 5 s (449 irreducible k-points) on 4 vCPUs (AMD EPYC), summing to 14 s.", "Together these used 12 vCPU-minutes."]}}